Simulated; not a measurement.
{"series": "Wet etching by HF, with 3 further water molecules: Si–GeH₃, with OH or GeH₃ on the centre", "what_changes": "the number of GeH₃ groups on the centre", "about": "These values are gathered from the members' own records, and the series may have further members that aren't given here. A pair of members is compared in the methods that have both. The methods disagree on it if two put it in opposite orders, each by more than any stated margin, and it's otherwise too close to tell if one is within that margin. Signs are counted likewise. A percentage is null where the mean size is within the margin. Agreement between methods doesn't show that they're right.", "quantities": [{"quantity": "the free-energy barrier at 25 °C, in kJ/mol, as the largest rise from the separate reactants, their complex or an intermediate", "methods_and_checks": ["Each cluster is a free molecule, whose name gives the bond that breaks after a dash, or as atoms 1 and 2 of its SMILES, and one step's rate isn't a film's etch rate. The functionals' values are def2-TZVPD single points by PySCF 2.15.1, in SMD water unless another continuum is named, on B3LYP-D4's structures, which a learned potential proposed, and with B3LYP-D4's vibrations. Any CCSD(T) is Psi4 1.11's DLPNO, with MP2's correction to the basis limit and ωB97M-V's solvation. The separate reactants are the cluster alone, and the etchant with its waters, each at 1 mol/L but for water, which is pure. Every method's barrier is along the path whose top is the lowest found by ωB97M-V, though it may start from a minimum beside that path, and every method's highest free energy is on that same path, which needn't be the lowest by the other methods. These calculations missed their check against measurements. ωB97M-V's barriers are 13 kJ/mol (17%) off on average for molecules in water, and order 49 of 53 clearly different pairs rightly, but its differences are about as far off as the measured ones are large. Against films' etch rates it's 27 kJ/mol (30%) off for Si, Ge and their compounds, and 44 (54%) too low for metals' oxides. It orders only 24 of 35 clear pairs of films rightly, and wrongly makes nitride faster than silica in dilute HF, and Ge slower than Si in H₂O₂."], "members": [{"member": "Si(OH)₃–GeH₃", "note": "Associative.", "ωB97M-V": 53.5, "PBE0-D3(BJ)": 55.2, "r²SCAN-D4": 47.4, "LC-ωPBE-D3(BJ)": 73.0, "ωB97M-V in C-PCM": 63.1}, {"member": "Si(GeH₃)(OH)₂–GeH₃", "note": "Associative. Its record lists a doubt.", "ωB97M-V": 53.7, "PBE0-D3(BJ)": 55.0, "r²SCAN-D4": 46.5, "LC-ωPBE-D3(BJ)": 71.9, "CCSD(T)": 69.4, "ωB97M-V in C-PCM": 61.8}, {"member": "Si(GeH₃)₂(OH)–GeH₃", "note": "Associative.", "ωB97M-V": 71.9, "PBE0-D3(BJ)": 78.3, "r²SCAN-D4": 73.6, "LC-ωPBE-D3(BJ)": 92.7, "ωB97M-V in C-PCM": 85.5}, {"member": "Si(GeH₃)₃–GeH₃", "note": "Associative. Its record lists a doubt.", "ωB97M-V": 123.2, "PBE0-D3(BJ)": 131.9, "r²SCAN-D4": 125.3, "LC-ωPBE-D3(BJ)": 144.1, "ωB97M-V in C-PCM": 143.8}], "agreement": {"margin": 4.0, "all methods": {"on_each_member's_sign": {"agree": 4, "disagree": 0}, "on_each_pair's_order": {"agree": 5, "disagree": 0, "too_close_to_tell": 1}}, "PBE0-D3(BJ) against ωB97M-V": {"on_each_member's_sign": {"agree": 4, "disagree": 0}, "on_each_pair's_order": {"agree": 5, "disagree": 0, "too_close_to_tell": 1}, "mean_difference": 4.52, "mean_absolute_difference_as_percent_of_the_mean_size": 6.0, "mean_absolute_difference_in_changes_between_members_as_percent_of_their_mean_size": 11.8}, "r²SCAN-D4 against ωB97M-V": {"on_each_member's_sign": {"agree": 4, "disagree": 0}, "on_each_pair's_order": {"agree": 5, "disagree": 0, "too_close_to_tell": 1}, "mean_difference": -2.38, "mean_absolute_difference_as_percent_of_the_mean_size": 5.7, "mean_absolute_difference_in_changes_between_members_as_percent_of_their_mean_size": 15.7}, "LC-ωPBE-D3(BJ) against ωB97M-V": {"on_each_member's_sign": {"agree": 4, "disagree": 0}, "on_each_pair's_order": {"agree": 5, "disagree": 0, "too_close_to_tell": 1}, "mean_difference": 19.8, "mean_absolute_difference_as_percent_of_the_mean_size": 26.3, "mean_absolute_difference_in_changes_between_members_as_percent_of_their_mean_size": 4.1}, "ωB97M-V in C-PCM against ωB97M-V": {"on_each_member's_sign": {"agree": 4, "disagree": 0}, "on_each_pair's_order": {"agree": 5, "disagree": 0, "too_close_to_tell": 1}, "mean_difference": 13.0, "mean_absolute_difference_as_percent_of_the_mean_size": 17.2, "mean_absolute_difference_in_changes_between_members_as_percent_of_their_mean_size": 18.3}}}, {"quantity": "the path's highest free energy above the separate reactants at 25 °C, in kJ/mol", "methods_and_checks": ["Each cluster is a free molecule, whose name gives the bond that breaks after a dash, or as atoms 1 and 2 of its SMILES, and one step's rate isn't a film's etch rate. The functionals' values are def2-TZVPD single points by PySCF 2.15.1, in SMD water unless another continuum is named, on B3LYP-D4's structures, which a learned potential proposed, and with B3LYP-D4's vibrations. Any CCSD(T) is Psi4 1.11's DLPNO, with MP2's correction to the basis limit and ωB97M-V's solvation. The separate reactants are the cluster alone, and the etchant with its waters, each at 1 mol/L but for water, which is pure. Every method's barrier is along the path whose top is the lowest found by ωB97M-V, though it may start from a minimum beside that path, and every method's highest free energy is on that same path, which needn't be the lowest by the other methods. These calculations missed their check against measurements. ωB97M-V's barriers are 13 kJ/mol (17%) off on average for molecules in water, and order 49 of 53 clearly different pairs rightly, but its differences are about as far off as the measured ones are large. Against films' etch rates it's 27 kJ/mol (30%) off for Si, Ge and their compounds, and 44 (54%) too low for metals' oxides. It orders only 24 of 35 clear pairs of films rightly, and wrongly makes nitride faster than silica in dilute HF, and Ge slower than Si in H₂O₂."], "members": [{"member": "Si(OH)₃–GeH₃", "ωB97M-V": 53.5, "PBE0-D3(BJ)": 55.2, "r²SCAN-D4": 47.4, "LC-ωPBE-D3(BJ)": 73.0, "ωB97M-V in C-PCM": 63.1}, {"member": "Si(GeH₃)(OH)₂–GeH₃", "ωB97M-V": 53.7, "PBE0-D3(BJ)": 55.0, "r²SCAN-D4": 46.5, "LC-ωPBE-D3(BJ)": 71.9, "CCSD(T)": 69.4, "ωB97M-V in C-PCM": 61.8}, {"member": "Si(GeH₃)₂(OH)–GeH₃", "ωB97M-V": 71.9, "PBE0-D3(BJ)": 78.3, "r²SCAN-D4": 73.6, "LC-ωPBE-D3(BJ)": 92.7, "ωB97M-V in C-PCM": 85.5}, {"member": "Si(GeH₃)₃–GeH₃", "ωB97M-V": 123.2, "PBE0-D3(BJ)": 131.9, "r²SCAN-D4": 125.3, "LC-ωPBE-D3(BJ)": 144.1, "ωB97M-V in C-PCM": 143.8}], "agreement": {"margin": 4.0, "all methods": {"on_each_member's_sign": {"agree": 4, "disagree": 0}, "on_each_pair's_order": {"agree": 5, "disagree": 0, "too_close_to_tell": 1}}, "PBE0-D3(BJ) against ωB97M-V": {"on_each_member's_sign": {"agree": 4, "disagree": 0}, "on_each_pair's_order": {"agree": 5, "disagree": 0, "too_close_to_tell": 1}, "mean_difference": 4.52, "mean_absolute_difference_as_percent_of_the_mean_size": 6.0, "mean_absolute_difference_in_changes_between_members_as_percent_of_their_mean_size": 11.8}, "r²SCAN-D4 against ωB97M-V": {"on_each_member's_sign": {"agree": 4, "disagree": 0}, "on_each_pair's_order": {"agree": 5, "disagree": 0, "too_close_to_tell": 1}, "mean_difference": -2.38, "mean_absolute_difference_as_percent_of_the_mean_size": 5.7, "mean_absolute_difference_in_changes_between_members_as_percent_of_their_mean_size": 15.7}, "LC-ωPBE-D3(BJ) against ωB97M-V": {"on_each_member's_sign": {"agree": 4, "disagree": 0}, "on_each_pair's_order": {"agree": 5, "disagree": 0, "too_close_to_tell": 1}, "mean_difference": 19.8, "mean_absolute_difference_as_percent_of_the_mean_size": 26.3, "mean_absolute_difference_in_changes_between_members_as_percent_of_their_mean_size": 4.1}, "ωB97M-V in C-PCM against ωB97M-V": {"on_each_member's_sign": {"agree": 4, "disagree": 0}, "on_each_pair's_order": {"agree": 5, "disagree": 0, "too_close_to_tell": 1}, "mean_difference": 13.0, "mean_absolute_difference_as_percent_of_the_mean_size": 17.2, "mean_absolute_difference_in_changes_between_members_as_percent_of_their_mean_size": 18.3}}}, {"quantity": "the free energy of the whole reaction with the neutral reagent, between separate molecules with no explicit water at 25 °C, in kJ/mol", "methods_and_checks": ["Each cluster is a free molecule, whose name gives the bond that breaks after a dash, or as atoms 1 and 2 of its SMILES, and one step's rate isn't a film's etch rate. The functionals' values are def2-TZVPD single points by PySCF 2.15.1, in SMD water unless another continuum is named, on B3LYP-D4's structures, which a learned potential proposed, and with B3LYP-D4's vibrations. Any CCSD(T) is Psi4 1.11's DLPNO, with MP2's correction to the basis limit and ωB97M-V's solvation. The separate reactants are the cluster alone, and the etchant with its waters, each at 1 mol/L but for water, which is pure.", "Against eight measured equilibria, ωB97M-V's net reactions are 28 kJ/mol (109%) too favourable for the four in which HF replaces a borate's OH, and 6 (47%) off on average for the rest.", "Against the NBS tables (Wagman et al., J. Phys. Chem. Ref. Data 11, Suppl. 2, 1982), ωB97M-V in SMD hydrates a lone HF 14 kJ/mol (43%) too weakly, and a water 4 kJ/mol (16%) too strongly, which by itself makes the side with HF too high."], "members": [{"member": "Si(OH)₃–GeH₃", "ωB97M-V": -145.7, "PBE0-D3(BJ)": -129.1, "r²SCAN-D4": -145.1, "LC-ωPBE-D3(BJ)": -136.2, "CCSD(T)": -143.8, "ωB97M-V in C-PCM": -147.5}, {"member": "Si(GeH₃)(OH)₂–GeH₃", "ωB97M-V": -146.1, "PBE0-D3(BJ)": -128.3, "r²SCAN-D4": -145.7, "LC-ωPBE-D3(BJ)": -135.7, "CCSD(T)": -141.7, "ωB97M-V in C-PCM": -146.4}, {"member": "Si(GeH₃)₂(OH)–GeH₃", "ωB97M-V": -120.1, "PBE0-D3(BJ)": -99.8, "r²SCAN-D4": -116.3, "LC-ωPBE-D3(BJ)": -108.9, "CCSD(T)": -113.2, "ωB97M-V in C-PCM": -119.8}, {"member": "Si(GeH₃)₃–GeH₃", "ωB97M-V": -72.3, "PBE0-D3(BJ)": -52.2, "r²SCAN-D4": -69.0, "LC-ωPBE-D3(BJ)": -60.0, "CCSD(T)": -64.9, "ωB97M-V in C-PCM": -71.3}], "agreement": {"margin": 4.0, "all methods": {"on_each_member's_sign": {"agree": 4, "disagree": 0}, "on_each_pair's_order": {"agree": 5, "disagree": 0, "too_close_to_tell": 1}}, "PBE0-D3(BJ) against ωB97M-V": {"on_each_member's_sign": {"agree": 4, "disagree": 0}, "on_each_pair's_order": {"agree": 5, "disagree": 0, "too_close_to_tell": 1}, "mean_difference": 18.7, "mean_absolute_difference_as_percent_of_the_mean_size": 15.4, "mean_absolute_difference_in_changes_between_members_as_percent_of_their_mean_size": 5.4}, "r²SCAN-D4 against ωB97M-V": {"on_each_member's_sign": {"agree": 4, "disagree": 0}, "on_each_pair's_order": {"agree": 5, "disagree": 0, "too_close_to_tell": 1}, "mean_difference": 2.02, "mean_absolute_difference_as_percent_of_the_mean_size": 1.7, "mean_absolute_difference_in_changes_between_members_as_percent_of_their_mean_size": 5.2}, "LC-ωPBE-D3(BJ) against ωB97M-V": {"on_each_member's_sign": {"agree": 4, "disagree": 0}, "on_each_pair's_order": {"agree": 5, "disagree": 0, "too_close_to_tell": 1}, "mean_difference": 10.8, "mean_absolute_difference_as_percent_of_the_mean_size": 9.0, "mean_absolute_difference_in_changes_between_members_as_percent_of_their_mean_size": 3.7}, "CCSD(T) against ωB97M-V": {"on_each_member's_sign": {"agree": 4, "disagree": 0}, "on_each_pair's_order": {"agree": 5, "disagree": 0, "too_close_to_tell": 1}, "mean_difference": 5.15, "mean_absolute_difference_as_percent_of_the_mean_size": 4.3, "mean_absolute_difference_in_changes_between_members_as_percent_of_their_mean_size": 7.7}, "ωB97M-V in C-PCM against ωB97M-V": {"on_each_member's_sign": {"agree": 4, "disagree": 0}, "on_each_pair's_order": {"agree": 5, "disagree": 0, "too_close_to_tell": 1}, "mean_difference": -0.2, "mean_absolute_difference_as_percent_of_the_mean_size": 0.7, "mean_absolute_difference_in_changes_between_members_as_percent_of_their_mean_size": 3.6}}}]}